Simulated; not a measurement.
{"material": "bilayer Hf₃Se₂", "family": "van der Waals bilayers", "design": {"layer": "Hf3Se2"}, "joint": "bilayer Hf₃Se₂", "method": "Two layers in vacuum, at 0 K, with their atoms and lattice relaxed in r²SCAN+rVV10 (PAW, 500 eV, and 700 eV for the lattice). They are also pressed up to 1.2 Å closer and relaxed again, and the lower minimum is kept. Stiffnesses are those between the layers' centres of mass, with each plane of atoms free to move as a whole, and that for shear is the mean of two directions. The parted layers keep the joint's lattice. Where a crystal has two unlike gaps that alternate, only one is calculated. Band gaps are found on a k-mesh, where any spin–orbit shift is r²SCAN's, and any shift to HSE06 is interpolated from a mesh that may be coarser. Energies and forces have no spin–orbit coupling or dipole correction. No other stacking, magnetic order or charge-density wave is sought.", "check_against_measurements": {"summary": "Against the shear modes of few-layer graphene, hBN and 18 stacks of chalcogenides, measured by Raman scattering or pump and probe, the mean shear stiffness was 38% off in a change between two of them, and it met the check's bar only without Bi₂Te₃ (Zhao et al., 2014), which had been set aside beforehand. It was too low in every case, and by 26 to 62% in the tellurides, among them MnBi₂Te₄ (Bartram et al., 2022), the only magnet or ternary, and one crystal's softer direction was threefold off (Froehlicher et al., 2017). Against breathing modes the normal stiffness was too low in 17 of 20 crystals, and most of its error is from Bi₂Te₃ and MnBi₂Te₄, whose measurements others contradict. The gap was 0.15 Å wider on average than 26 bulk crystals' (Crystallography Open Database), or 0.08 Å without the four whose outermost atoms are pnictogens. The work of separation missed its bar, and at 0.19 J/m² off in a change did no better than predicting none.", "properties": {"shear stiffness": {"bar": "met", "least_change_taken_as_resolved": "40%"}, "normal stiffness": {"bar": "missed, with an error in a change of 76% on all 20 crystals, against a bar of 28%, and 104% for predicting no change", "least_change_taken_as_resolved": "80%"}, "gap between the layers": {"bar": "missed, with an error in a change of 0.33 Å, against a bar of 0.15, and 0.64 for predicting no change", "least_change_taken_as_resolved": "0.35 Å"}}, "failed": {"work of separation": "an error in a change of 0.19 J/m², against a bar of 0.10 and 0.19 for predicting no change"}}, "start": "The layers began as they lie in a library's structure of the crystal, which a learned potential had relaxed. The library doesn't list that structure as measured. Their gap began at 3.07 Å. Once relaxed, they were pressed 0.8 Å closer and relaxed again, which led to the same energy, within 0.002 J/m².", "spins": "The calculation has no spin polarisation.", "k_mesh": [15, 15], "values": {"normal_stiffness_GPa_per_nm": 63.2, "breathing_mode_per_cm": 19.6, "breathing_mode_share_of_rigid_motion": 1.0, "shear_stiffness_GPa_per_nm": 47.5, "shear_modes_per_cm": [17.0, 17.0], "gap_between_outermost_nuclei_angstrom": 2.719, "nearest_atoms": "Se–Se", "nearest_distance_angstrom": 3.69, "work_of_separation_J_per_m2": 0.499, "rigid_pull_angstrom_and_J_per_m2": [[-0.3615, 0.0686], [-0.1815, 0.0147], [-0.0015, 0.0], [0.1785, 0.0106], [0.3585, 0.037], [0.5385, 0.0723], [0.7185, 0.1116], [0.8985, 0.1518], [1.0785, 0.1907]], "one_layer_as_it_lies_in_the_joint": {"method": "r²SCAN+rVV10 without spin–orbit coupling", "band_gap_eV": 0}, "bilayer": {"method": "r²SCAN+rVV10 without spin–orbit coupling", "band_gap_eV": 0}}, "structure_before_relaxing": {"lattice_angstrom": [[3.5534, 0.0, 0.0], [0.0, 3.5534, 0.0], [0.0, 0.0, 29.16]], "symbols": ["Hf", "Hf", "Se", "Hf", "Se", "Hf", "Hf", "Se", "Hf", "Se"], "positions_angstrom": [[0.0, 0.0, 11.937], [1.777, 1.777, 10.142], [1.777, 1.777, 13.044], [0.0, 0.0, 8.347], [1.777, 1.777, 7.24], [1.777, 1.777, 20.813], [0.0, 0.0, 19.018], [0.0, 0.0, 21.92], [1.777, 1.777, 17.223], [0.0, 0.0, 16.116]], "layer": [0, 0, 0, 0, 0, 1, 1, 1, 1, 1]}, "structure": {"lattice_angstrom": [[3.5366, 0.0, 0.0], [0.0, 3.5366, 0.0], [0.0, 0.0, 29.16]], "symbols": ["Hf", "Hf", "Se", "Hf", "Se", "Hf", "Hf", "Se", "Hf", "Se"], "positions_angstrom": [[0.0, 0.0, 12.175], [1.768, 1.768, 10.369], [1.768, 1.768, 13.221], [0.0, 0.0, 8.586], [1.768, 1.768, 7.511], [1.768, 1.768, 20.576], [0.0, 0.0, 18.792], [0.0, 0.0, 21.65], [1.768, 1.768, 16.986], [0.0, 0.0, 15.94]], "layer": [0, 0, 0, 0, 0, 1, 1, 1, 1, 1]}, "run_times": ["r²SCAN+rVV10 relaxation of the lattice in the DFT code, 2 runs (10 atoms): 58 to 185 s each on 16 vCPUs (AMD EPYC).", "r²SCAN+rVV10 relaxation (10 atoms): 12 s on 16 vCPUs (AMD EPYC).", "r²SCAN+rVV10 relaxation, 2 runs (5 atoms): 44 s each on 4 vCPUs (AMD EPYC).", "r²SCAN+rVV10 single points, 6 runs (10 atoms): 97 to 416 s each on 16 vCPUs (AMD EPYC, Intel Xeon).", "r²SCAN+rVV10 band edges, 2 runs (5 to 10 atoms): 13 s each on 16 vCPUs (AMD EPYC, Intel Xeon)."]}